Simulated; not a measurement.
{"formula": "GdRhZn", "space_group": "Pnma", "property": "a calculation that gave no result", "of": {"calculation": "the Boltzmann equation for a magnet"}, "method": {"name": "An attempt at harmonic phonons and their coupling to each spin's electrons by linear response in PBEsol, without spin–orbit coupling, and then at the Boltzmann equation", "program": "dft"}, "notes": ["The remaining notes are on the crystal's structure and ground state.", "r²SCAN can choose the wrong magnetic order in a metal."], "caution": "The crystal's structure or ground state is in some doubt; see the notes after the results.", "structure": {"cell": {"a": 6.966, "b": 4.034, "c": 8.089}, "sites": [["Gd", "4c", 0.038, 0.25, 0.1853], ["Rh", "4c", 0.2577, 0.25, 0.8783], ["Zn", "4c", 0.136, 0.25, 0.5633]], "relaxed_in": "r²SCAN", "starting_structure": "a calculated one from the Materials Project"}, "ground_state": {"method": "r²SCAN", "program": "dft", "energy_above_hull_meV_per_atom": 0, "magnetic_order": "antiferromagnetic", "kind_of_order_is_decided_in_this_method": false}, "notes_on_the_results": {"notes": ["It was stopped before it finished.", "The remaining notes are on the crystal's structure and ground state.", "The magnetic order is undecided, since the lowest states are too close to rank with confidence."]}, "run_times": {"this_calculation": ["PBEsol single point (24 atoms, 24 k-points, spin-polarised): 39 s on 4 vCPUs (Intel Xeon).", "PBEsol single point (24 atoms, 200 k-points, spin-polarised): 68 s on 16 vCPUs (Intel Xeon).", "PBEsol relaxation (24 atoms, 96 k-points, spin-polarised, 7 steps): 62 s on 16 vCPUs (Intel Xeon).", "PBEsol DFPT electron–phonon coupling with its ground state and Boltzmann resistivity, unfinished (24 atoms, 108 k-points, 4-point q-mesh, spin-polarised): 20 h on 60 vCPUs (Intel Xeon).", "Together these used 1201 vCPU-hours."]}}